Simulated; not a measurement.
{"formula": "Y2Rh5AgGe2", "space_group": "P4/mbm", "property": "electric field gradients and quadrupole couplings", "method": {"name": "r²SCAN", "program": "dft", "known_error": "In our tests on 74 crystals, 83 quadrupole couplings of various elements lay typically 10% from the measured ones, and within 25% four times in five, though small ones can be far off."}, "notes": ["The gradients are for atoms at rest. Vzz is the tensor's principal value of largest size. A coupling is the size of eQVzz/h, for the isotope's tabulated quadrupole moment Q (Stone, IAEA, INDC(NDS)-0833, 2021). A site's number counts its element's sites in the structure's order."], "caution": "Some of these results are doubtful; see the notes after them.", "values": {"sites": {"Y": {"Vzz_1e21_V_per_m2": -4.48, "asymmetry": 0.41}, "Rh1": {"Vzz_1e21_V_per_m2": -5.37, "asymmetry": 0.45}, "Rh2": {"Vzz_1e21_V_per_m2": -2.9, "asymmetry": 0.57}, "Ag": {"Vzz_1e21_V_per_m2": 0.37, "asymmetry": 0.0}, "Ge": {"Vzz_1e21_V_per_m2": -3.62, "asymmetry": 0.51, "Vzz_axis": "along c", "isotope": "73Ge", "quadrupole_coupling_size_MHz": 17.1, "highest_NQR_line_MHz": 2.8}}}, "structure": {"cell": {"a": 9.743, "c": 3.557}, "sites": [["Y", "4g", 0.1737, 0.6737, 0], ["Rh", "2c", 0, 0.5, 0.5], ["Rh", "8j", 0.0681, 0.2106, 0.5], ["Ag", "2a", 0, 0, 0], ["Ge", "4g", 0.3744, 0.8744, 0]], "relaxed_in": "r²SCAN", "starting_structure": "a calculated one from the Alexandria database"}, "ground_state": {"method": "r²SCAN", "program": "dft", "energy_above_hull_meV_per_atom": 67, "magnetic_order": "none"}, "notes_on_the_results": {"notes": ["By Löwdin's projections, Ge's p orbital along the axis of Vzz holds 0.97 electrons, and the two across it 0.98 each on average. These counts move charge from anions to cations, so they compare only between sites with like neighbours, and to about 0.03 electron. In our tests an imbalance of under 0.2 electron followed the gradient poorly.", "At Y, Rh1, Rh2 and Ag, a coarser mesh of k-points may change the gradient by up to a quarter, or by 0.04 × 10²¹ V/m² where it is small."]}, "run_times": {"this_property": ["r²SCAN single point with electric field gradients, 2 runs (20 atoms): 22 s (252 k-points) and 26 s (550 k-points) on 16 vCPUs (Intel Xeon).", "r²SCAN single point (20 atoms, 252 k-points): 35 s on 16 vCPUs (Intel Xeon).", "Together these used 22 vCPU-minutes."]}}